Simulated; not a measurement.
{"formula": "Ba2Rh2GeSi", "space_group": "P4mm", "property": "Bader charges", "method": {"name": "r²SCAN+rVV10, with Bader's analysis of the density", "program": "our DFT code", "known_error": "In our tests on over 100 crystals, our DFT code's and VASP's mean charges of an element differed by 0.01 e in the median, and by about 0.3 e at most, in perchlorates, where our DFT code's match a calculation with all the electrons."}, "notes": ["A Bader charge is not an oxidation state: in a salt it's usually smaller, and in an alloy it also counts how the atoms share the space.", "Our own script averages the atoms' charges, and gives any maximum of the density on a bond between two like atoms of a non-metal or metalloid to those atoms.", "Electrons between the atoms, as in an electride, count as an atom's unless the density has a maximum there."], "caution": "The crystal's structure or ground state is in some doubt; see the notes after the results.", "values": {"mean_charges_e": {"Ba": 0.97, "Rh": -0.83, "Ge": -0.41, "Si": 0.12}, "mean_basin_volumes_Å3": {"Ba": 39.4, "Rh": 19.7, "Ge": 25.9, "Si": 23.2}}, "structure": {"cell": {"a": 4.137, "c": 9.772}, "sites": [["Ba", "1a", 0, 0, 0], ["Ba", "1b", 0.5, 0.5, 0.4108], ["Rh", "2c", 0.5, 0, 0.7093], ["Ge", "1a", 0, 0, 0.5738], ["Si", "1b", 0.5, 0.5, 0.8258]], "relaxed_in": "r²SCAN+rVV10", "starting_structure": "a calculated one from the Open Quantum Materials Database"}, "ground_state": {"method": "r²SCAN+rVV10", "program": "our DFT code", "energy_above_hull_meV_per_atom": 0, "magnetic_order": "ferromagnetic", "kind_of_order_is_decided_in_this_method": false}, "notes_on_the_results": {"notes": ["The remaining notes are on the crystal's structure and ground state.", "The magnetic order is undecided, since a rougher run with opposed spins, which are slight within the atomic spheres, ended near or below parallel spins and wasn't followed up. DFT often gives a metal weak moments that the real one lacks, so this one's may not be real."]}, "run_times": {"this_property": ["Our DFT code, r²SCAN+rVV10 single point with Bader charges (6 atoms, 576 k-points, spin-polarised): 2.2 min on 4 vCPUs (AMD EPYC)."]}}